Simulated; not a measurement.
{"formula": "C3H4KN3O4", "space_group": "C2/m", "property": "band gap", "method": {"name": "HSE06, without phonons or spin–orbit coupling, but for the values that name the coupling", "program": "dft", "known_error": "In our tests on crystals other than halides to which it gave 4 to 6 eV, HSE06 missed 14 measured band gaps by 0.4 eV on average, nearly always too narrow, and 28 edges of absorption by as much, either way."}, "notes": ["Coordinates of k are in the reciprocal axes of the conventional cell."], "values": {"band_gap_eV": 5.97, "gap_type": "indirect", "valence_top_at": "zone-boundary point k = (0, 0, 0.5)", "conduction_bottom_at": "zone-boundary point k = (0, 1, 0)", "least_direct_gap_eV": 6.05, "least_direct_gap_at": "zone-boundary point k = (0, 0, 0.5)", "band_gap_with_spin_orbit_eV": 5.97}, "structure": {"cell": {"a": 10.832, "b": 16.388, "c": 6.976, "beta": 102.85}, "sites": [["K", "4i", 0.0776, 0, 0.2456], ["K", "4i", 0.4199, 0, 0.2402], ["C", "4g", 0, 0.3193, 0], ["C", "4h", 0, 0.2993, 0.5], ["C", "8j", 0.1015, 0.1697, 0.5968], ["C", "8j", 0.1009, 0.1893, 0.101], ["O", "4g", 0, 0.3943, 0], ["O", "4h", 0, 0.3739, 0.5], ["O", "4i", 0.1923, 0, 0.942], ["O", "4i", 0.3056, 0, 0.5407], ["O", "8j", 0.1962, 0.1548, 0.202], ["O", "8j", 0.1995, 0.1351, 0.6915], ["N", "4g", 0, 0.1478, 0], ["N", "4h", 0, 0.1279, 0.5], ["N", "8j", 0.1004, 0.2742, 0.0961], ["N", "8j", 0.101, 0.254, 0.5959], ["H", "8j", 0.1799, 0.2863, 0.6711], ["H", "8j", 0.1774, 0.3062, 0.1744], ["H", "8j", 0.1978, 0.0476, 0.861], ["H", "8j", 0.2268, 0.4524, 0.4031]], "relaxed_in": "r²SCAN+rVV10", "starting_structure": "a measured one from the Crystallography Open Database"}, "ground_state": {"method": "r²SCAN+rVV10", "program": "dft", "energy_above_hull_meV_per_atom": 1, "band_gap_eV": 4.99, "magnetic_order": "none"}, "notes_on_the_results": {"notes": ["Spin–orbit coupling doesn't change the gap in r²SCAN on this structure, and so is taken not to change HSE06's."]}, "run_times": {"this_property": ["HSE06 single point with band energies (60 atoms, 12 k-points, bands at 4 k-points): 35 s on 16 vCPUs (AMD EPYC).", "r²SCAN single point, 2 runs (60 atoms): 9 s (24 k-points) and 16 s (80 k-points) on 16 vCPUs (AMD EPYC).", "r²SCAN single point with band energies, 2 runs (60 atoms, 24 k-points): 17 s (bands at 24 k-points) and 28 s (bands at 51 k-points) on 16 vCPUs (AMD EPYC).", "r²SCAN+SOC single point with band energies (60 atoms, 24 k-points, with a search for the band edges over many further k-points): 50 s on 16 vCPUs (AMD EPYC).", "Together these used 41 vCPU-minutes.", "Of these, the runs added for a study of the band edges with spin–orbit coupling (methods run: r²SCAN, r²SCAN+SOC) used 32 vCPU-minutes.", "A calculation may also rest on runs that weren't added for it."]}}